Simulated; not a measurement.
{"material": "amorphous SiO₂/largely crystalline HfO₂ with an oxide layer of 50% C and 50% Dy", "family": "dipole layers between amorphous silica and largely crystalline hafnia", "design": {"dopant": "Dy", "codopant": "C", "share": 50}, "added_cations_1e14_per_cm2": {"C": 3.63, "Dy": 3.63}, "method": "Learned potentials made this structure. NEP89 quenched the two films, and PET-MAD relaxed them, and then, with every mass set to 25 u, melted the middle of the stack at 5000 K, held it at 3200 K for 4.5 ps, cooled it to 1400 K in 9 ps and then to 100 K, and relaxed it. r²SCAN in our DFT code at 500 eV (PAW, Γ point, dipole correction) then relaxed it for up to 12 steps, towards 0.12 eV/Å. Atoms tagged 0 stayed where the potentials put them, and those tagged 2 moved as one body. The undoped stacks' and crystalline oxides' values were calculated beforehand in our DFT code, with the same PAW files. A threshold shift is the vacuum step of a blank, which is the same stack with a layer of HfO₂, less this stack's. The learned potential is poor for open 4f shells, so it melted Y in place of Dy, and only the DFT relaxation tells the two apart. There Dy is trivalent, with its 4f electrons held in the core, so their levels are left out of the gap. In trials with C alone, no chain of bonds joined the silica to the hafnia in 12 of 16 cells. The shift of such a cell is that of two separate faces with the oxide between them, and not of a bonded gate stack. About half of the carbon was free CO₂.", "check_against_measurements": "This method missed its check: for six elements, differences between mean shifts were 0.32 V off, where 0.25 was allowed and predicting no change gives 0.44. That supports a large change's direction, and not its size. The other quantities are unchecked. No measured shift was compared for C. Measured with Dy alone, in other stacks: about −0.25 V from a 1 nm cap, of which an unknown share reached the interface (Van Elshocht et al., Journal of Vacuum Science and Technology B 27, 209, 2009).", "limits": "There is no silicon channel, gate metal or fixed charge, and the layer was put at the interface by hand. The potentials have no explicit long-range electrostatics. PET-MAD's energies favour large dipoles more than r²SCAN's do, so it probably exaggerates differences between layers. The slab's free faces can set its gap. The melt's height is fixed by an assumed volume for each oxide, which the added thickness mostly repeats.", "note": "This is one small glass. Its step scatters from glass to glass by 0.6 to 1.2 V, depending on the layer, so only the mean of many is a prediction. A state's shares are as our DFT code divides it among the atoms, and another division would give other shares.", "caution": "Some of these results are doubtful; see the notes after them.", "zero_of_the_shifts": "The blank only adds HfO₂ to HfO₂, which should shift nothing, yet its vacuum step lies 0.26 ± 0.05 V from that of the stack with no layer, for an unknown cause. So the zero of these shifts is unsure by about that much, and those from the blank were mostly more negative than the measured ones.", "threshold_shift_of_all_cells_V": {"mean": -0.302, "standard_error": 0.087, "cells": 124, "mean_from_the_stack_with_no_layer": -0.033}, "r2SCAN": {"vacuum_step_hafnia_less_silica_eV": -0.105, "slab_gap_eV": 4.111, "highest_filled_state_shares": {"O": 0.95, "Si": 0.0, "Hf": 0.04, "C": 0.0, "Dy": 0.0}, "lowest_empty_state_shares": {"O": 0.66, "Si": 0.3, "Hf": 0.0, "C": 0.02, "Dy": 0.01}, "threshold_shift_V": -1.066, "largest_force_left_eV_per_angstrom": 1.502, "dopants": {"C": {"effective_coordination_number": 2.0, "oxygen_bond_angstrom": 1.175, "share_of_its_oxygens_on_Si": 0.0, "share_of_its_oxygens_on_Hf": 0.0}, "Dy": {"effective_coordination_number": 5.57, "oxygen_bond_angstrom": 2.232, "share_of_its_oxygens_on_Si": 0.25, "share_of_its_oxygens_on_Hf": 0.65}}, "Si_O_Si_bridges": 45, "oxygens_on_one_Si": 5, "O_O_bonds": 0}, "structure_from_the_learned_potentials": {"cell_angstrom": [10.5, 10.5, 30.0], "elements": "O O O O O Si Si O O O O O O O Si O O Si O O O Si Si Si Si O O Si O O O Si O Si O O O O O O O Si O O O Si O Si O O Si Si O O Si O Si O O Si Si O O O Si O Si O O Si O Si Hf Hf Hf Hf Hf O O O O Hf O O Hf O Hf Hf Hf O O O O Hf O Hf O O O O O O O O O O O O O O O Hf Hf O Hf O Hf O O O Hf O Hf O O O O Hf O Hf O Hf Hf Hf O O O O O O O O O Hf O O O O C O C Dy Dy O O O O O O C O Dy C O Dy O", "tags": "1110111100111110000111101000101100000110110110000100000100101100011000012121212121222121221112221112222122112112122122121111221111112122122122111111111111111111111111", "positions_angstrom": [[2.217, 1.038, 14.997], [2.742, 8.811, 11.0], [2.448, 4.698, 10.143], [6.349, 4.383, 5.911], [6.872, 8.946, 9.464], [3.343, 10.404, 15.12], [3.669, 4.377, 11.182], [4.938, 5.381, 11.055], [3.03, 7.819, 6.263], [0.044, 4.913, 8.641], [10.438, 0.33, 10.044], [7.465, 2.254, 12.076], [7.83, 10.054, 11.75], [7.486, 4.848, 11.387], [2.706, 9.777, 12.35], [4.617, 9.996, 6.431], [5.6, 1.878, 5.917], [1.66, 4.864, 8.698], [2.139, 3.711, 7.665], [3.235, 9.315, 13.792], [7.133, 7.415, 11.528], [7.735, 3.316, 10.91], [2.542, 9.36, 9.462], [7.954, 4.515, 6.175], [6.476, 6.013, 10.874], [3.749, 8.804, 8.612], [10.024, 2.492, 7.597], [2.183, 3.877, 6.044], [6.613, 2.96, 9.836], [4.959, 3.397, 7.99], [1.147, 10.209, 12.354], [8.183, 0.899, 12.668], [3.728, 3.622, 5.614], [8.817, 10.15, 6.311], [9.662, 0.844, 5.579], [1.021, 2.878, 5.449], [1.15, 9.013, 8.61], [1.527, 2.044, 11.167], [6.479, 6.326, 9.295], [2.187, 6.271, 8.102], [6.117, 8.282, 14.634], [2.977, 1.471, 10.736], [5.723, 0.973, 8.39], [9.323, 8.542, 10.11], [3.609, 0.604, 11.939], [6.803, 7.678, 8.462], [1.872, 5.429, 5.636], [10.202, 9.527, 9.094], [5.679, 7.827, 7.293], [2.754, 0.49, 9.468], [5.149, 3.364, 6.363], [10.038, 2.383, 5.969], [9.385, 9.998, 7.812], [8.171, 4.303, 7.79], [5.798, 0.552, 6.808], [4.102, 2.611, 10.26], [9.48, 3.697, 8.539], [8.848, 3.365, 5.429], [9.728, 1.364, 12.41], [4.233, 8.568, 7.098], [7.825, 8.756, 10.79], [9.125, 3.218, 10.055], [7.244, 10.468, 6.428], [8.555, 5.945, 5.658], [9.135, 7.288, 6.378], [3.372, 3.791, 12.599], [5.365, 2.374, 9.113], [8.223, 7.359, 7.737], [0.26, 7.228, 6.555], [1.817, 6.752, 6.591], [8.934, 8.699, 5.576], [0.415, 0.868, 11.49], [1.006, 1.352, 24.135], [5.333, 4.882, 20.469], [3.6, 3.102, 23.05], [0.026, 8.393, 20.42], [8.849, 6.602, 23.027], [3.836, 3.124, 20.826], [2.484, 4.85, 22.754], [3.865, 6.628, 20.903], [7.729, 4.853, 22.742], [2.65, 3.075, 18.977], [4.971, 3.106, 24.523], [7.413, 10.096, 24.56], [6.265, 1.35, 24.146], [9.13, 10.09, 20.87], [3.601, 6.604, 23.047], [7.921, 3.206, 19.105], [8.847, 10.102, 23.026], [2.158, 3.099, 24.571], [9.202, 6.622, 20.885], [1.172, 6.603, 20.695], [2.483, 6.65, 16.894], [6.266, 4.852, 24.143], [10.216, 3.101, 24.502], [1.01, 4.849, 24.137], [1.168, 10.154, 20.644], [6.389, 10.294, 20.293], [1.544, 4.878, 18.891], [5.011, 1.358, 22.565], [5.011, 8.352, 22.563], [7.414, 6.602, 24.558], [2.156, 6.602, 24.564], [3.847, 10.075, 20.888], [7.73, 8.351, 22.739], [10.258, 1.355, 22.545], [6.397, 2.97, 20.459], [9.128, 3.092, 20.902], [10.258, 8.356, 22.547], [4.071, 4.948, 18.914], [3.975, 1.288, 18.896], [6.267, 8.349, 24.142], [5.293, 4.386, 17.122], [7.414, 3.103, 24.56], [1.01, 8.353, 24.134], [9.269, 4.711, 18.851], [3.599, 10.105, 23.046], [4.97, 10.105, 24.518], [6.935, 10.248, 17.174], [2.155, 10.102, 24.567], [2.592, 10.127, 19.182], [6.622, 4.89, 18.819], [5.124, 1.373, 20.498], [5.463, 3.475, 15.332], [10.217, 6.603, 24.501], [4.97, 6.603, 24.523], [1.136, 3.044, 20.538], [5.334, 8.334, 20.453], [1.522, 8.36, 18.915], [2.601, 6.608, 19.283], [6.385, 6.604, 20.742], [0.086, 4.803, 20.413], [8.847, 3.102, 23.027], [10.459, 1.353, 20.362], [2.482, 1.354, 22.752], [10.258, 4.85, 22.549], [8.918, 1.363, 18.898], [2.485, 8.355, 22.754], [5.008, 4.856, 22.564], [4.038, 8.327, 18.891], [10.214, 10.108, 24.5], [7.729, 1.351, 22.748], [9.258, 8.496, 18.817], [7.905, 10.01, 18.928], [0.553, 4.138, 14.959], [6.634, 8.278, 18.836], [1.439, 1.312, 18.757], [3.384, 3.428, 17.012], [9.932, 3.847, 15.048], [5.318, 6.372, 13.59], [2.189, 6.755, 15.778], [7.99, 6.591, 19.1], [5.36, 8.457, 17.031], [9.862, 8.772, 15.4], [5.401, 6.299, 16.645], [6.757, 2.78, 17.525], [1.906, 6.814, 14.664], [3.478, 9.501, 16.456], [7.841, 0.703, 14.179], [5.717, 7.309, 14.123], [8.809, 3.578, 15.139], [6.61, 1.485, 15.743], [9.215, 7.953, 15.882], [4.703, 0.823, 14.946], [3.479, 2.807, 14.778], [8.562, 7.104, 16.351]]}, "structure_after_r2SCAN": {"cell_angstrom": [10.5, 10.5, 30.0], "elements": "O O O O O Si Si O O O O O O O Si O O Si O O O Si Si Si Si O O Si O O O Si O Si O O O O O O O Si O O O Si O Si O O Si Si O O Si O Si O O Si Si O O O Si O Si O O Si O Si Hf Hf Hf Hf Hf O O O O Hf O O Hf O Hf Hf Hf O O O O Hf O Hf O O O O O O O O O O O O O O O Hf Hf O Hf O Hf O O O Hf O Hf O O O O Hf O Hf O Hf Hf Hf O O O O O O O O O Hf O O O O C O C Dy Dy O O O O O O C O Dy C O Dy O", "tags": "1110111100111110000111101000101100000110110110000100000100101100011000012121212121222121221112221112222122112112122122121111221111112122122122111111111111111111111111", "positions_angstrom": [[2.036, 0.966, 14.817], [2.728, 8.768, 10.974], [2.466, 4.701, 10.113], [6.349, 4.383, 5.911], [6.888, 8.972, 9.416], [3.13, 10.336, 15.031], [3.683, 4.409, 11.151], [4.946, 5.414, 11.086], [3.03, 7.819, 6.263], [0.044, 4.913, 8.641], [10.418, 0.37, 9.982], [7.469, 2.294, 12.059], [7.865, 10.15, 11.585], [7.541, 4.892, 11.317], [2.627, 9.718, 12.325], [4.617, 9.996, 6.431], [5.6, 1.878, 5.917], [1.66, 4.864, 8.698], [2.139, 3.711, 7.665], [3.041, 9.174, 13.773], [7.141, 7.48, 11.506], [7.741, 3.351, 10.891], [2.538, 9.347, 9.458], [7.954, 4.515, 6.175], [6.488, 6.06, 10.92], [3.749, 8.804, 8.612], [10.024, 2.492, 7.597], [2.183, 3.877, 6.044], [6.612, 2.979, 9.827], [4.959, 3.397, 7.99], [1.079, 10.178, 12.254], [8.221, 0.922, 12.568], [3.728, 3.622, 5.614], [8.817, 10.15, 6.311], [9.662, 0.844, 5.579], [1.021, 2.878, 5.449], [1.15, 9.013, 8.61], [1.538, 2.049, 11.125], [6.459, 6.355, 9.323], [2.187, 6.271, 8.102], [6.361, 7.901, 14.485], [2.986, 1.453, 10.741], [5.723, 0.973, 8.39], [9.336, 8.535, 10.09], [3.55, 0.563, 11.966], [6.803, 7.678, 8.462], [1.872, 5.429, 5.636], [10.202, 9.527, 9.094], [5.679, 7.827, 7.293], [2.772, 0.47, 9.475], [5.149, 3.364, 6.363], [10.038, 2.383, 5.969], [9.385, 9.998, 7.812], [8.171, 4.303, 7.79], [5.798, 0.552, 6.808], [4.114, 2.583, 10.251], [9.48, 3.697, 8.539], [8.848, 3.365, 5.429], [9.747, 1.445, 12.34], [4.233, 8.568, 7.098], [7.834, 8.787, 10.745], [9.13, 3.206, 10.041], [7.244, 10.468, 6.428], [8.555, 5.945, 5.658], [9.135, 7.288, 6.378], [3.348, 3.752, 12.512], [5.371, 2.372, 9.116], [8.223, 7.359, 7.737], [0.26, 7.228, 6.555], [1.817, 6.752, 6.591], [8.934, 8.699, 5.576], [0.406, 0.892, 11.43], [1.072, 1.266, 23.605], [5.402, 4.815, 19.957], [3.666, 3.016, 22.52], [0.102, 8.304, 19.892], [8.914, 6.516, 22.497], [3.9, 3.051, 20.29], [2.55, 4.764, 22.225], [3.949, 6.52, 20.396], [7.795, 4.767, 22.212], [2.689, 2.961, 18.526], [5.037, 3.02, 23.994], [7.479, 10.01, 24.03], [6.331, 1.264, 23.616], [9.179, 10.001, 20.332], [3.667, 6.518, 22.517], [7.995, 3.131, 18.601], [8.912, 10.016, 22.496], [2.223, 3.013, 24.041], [9.282, 6.531, 20.344], [1.252, 6.51, 20.21], [2.519, 6.61, 16.186], [6.332, 4.766, 23.614], [10.281, 3.015, 23.972], [1.076, 4.763, 23.607], [1.207, 10.069, 20.065], [6.442, 10.196, 19.812], [1.61, 4.791, 18.374], [5.076, 1.272, 22.035], [5.077, 8.266, 22.033], [7.48, 6.516, 24.028], [2.222, 6.516, 24.034], [3.906, 9.979, 20.329], [7.796, 8.265, 22.209], [10.323, 1.269, 22.015], [6.454, 2.887, 19.931], [9.183, 3.013, 20.364], [10.324, 8.27, 22.017], [4.161, 4.938, 18.376], [4.045, 1.208, 18.364], [6.333, 8.263, 23.612], [5.352, 4.31, 16.639], [7.48, 3.017, 24.03], [1.075, 8.267, 23.605], [9.332, 4.624, 18.331], [3.665, 10.019, 22.516], [5.036, 10.019, 23.988], [6.857, 10.153, 16.78], [2.221, 10.016, 24.038], [2.652, 10.032, 18.572], [6.688, 4.822, 18.294], [5.182, 1.275, 19.98], [5.452, 3.339, 14.897], [10.282, 6.517, 23.971], [5.036, 6.517, 23.993], [1.188, 2.958, 20.037], [5.386, 8.242, 19.95], [1.577, 8.231, 18.399], [2.66, 6.516, 18.793], [6.473, 6.513, 20.229], [0.144, 4.729, 19.894], [8.913, 3.016, 22.497], [10.517, 1.256, 19.835], [2.548, 1.268, 22.222], [10.324, 4.764, 22.019], [8.943, 1.272, 18.382], [2.551, 8.269, 22.224], [5.074, 4.77, 22.034], [4.11, 8.139, 18.396], [10.28, 10.022, 23.97], [7.795, 1.265, 22.219], [9.31, 8.423, 18.288], [7.953, 9.924, 18.473], [1.059, 3.588, 14.731], [6.678, 8.18, 18.321], [1.488, 1.249, 18.224], [3.448, 3.349, 16.583], [10.603, 3.038, 15.126], [6.163, 5.769, 13.59], [2.159, 6.469, 15.084], [8.053, 6.505, 18.591], [5.391, 8.438, 16.59], [10.373, 8.39, 15.446], [5.537, 6.234, 15.989], [6.734, 2.71, 17.08], [1.817, 6.321, 13.99], [3.278, 9.555, 16.435], [7.874, 0.616, 14.038], [6.172, 6.703, 14.339], [9.625, 2.574, 15.539], [6.48, 1.355, 15.441], [9.573, 7.622, 15.765], [4.548, 0.626, 14.785], [3.409, 2.682, 14.508], [8.77, 6.809, 16.039]]}, "notes_on_the_results": {"known_limit": "Where our DFT code holds a lanthanide's 4f shell in the core, it uses pslibrary's PAW files with an added f projector. That projector was set by agreement with VASP, so a repeat in VASP isn't wholly independent. "}, "run_times": ["melt and quench of 2 cells with the learned potential PET-MAD, 64 runs (166 atoms): 3,417 to 6,874 s each on 4 vCPUs (AMD EPYC, Intel Xeon).", "r²SCAN relaxation in our DFT code, 124 runs (166 atoms): 164 to 922 s each on 16 vCPUs (AMD EPYC, Intel Xeon).", "HSE06 single point in our DFT code, 4 runs (166 atoms): 474 to 797 s each on 16 vCPUs (AMD EPYC, Intel Xeon)."]}